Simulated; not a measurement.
{"series": "Exchange of hydroxide, oxide or water for C₃H₇NO₂, to give M(IV) with 1 × β-alaninate, at a net charge of 0", "what_changes": "the element M", "about": "These values are gathered from the members' own records, and the series may have further members that aren't given here. A pair of members is compared in the methods that have both. The methods disagree on it if two put it in opposite orders, each by more than any stated margin, and it's otherwise too close to tell if one is within that margin. Signs are counted likewise. A percentage is null where the mean size is within the margin. Agreement between methods doesn't show that they're right.", "quantities": [{"quantity": "log₁₀ K of exchange, with 12 outer waters", "methods_and_checks": ["Single points in def2-TZVPD and SMD water, with any CCSD(T) in a local approximation (DLPNO) and near its basis limit, on B3LYP-D4's structures and vibrations of the lowest forms that a learned potential proposed, at 25 °C. Any CCSD(T) has ωB97M-V's outer waters. All methods share their arrangements, which scatter by about 6 kJ/mol a solute, so small differences between members may be chance. We found too few measured constants of this sort to check it. As a rough guide, this is the check of our binding constants. Against 553 binding constants that were measured, or follow from measured constants, ωB97M-V's values with 12 outer waters were 2.5 powers of ten off on average (50% of their mean size), with a mean error of +1.8.", {"for": ["Ti"], "about": "The local approximation can err more for a metal's oxo ions than for other species. On seven such reactions it was within 0.04 eV of canonical CCSD(T) for four, and off by 1.0, 2.2 and 2.3 powers of ten for the rest, the last being for HMnO₄'s pKa with no outer waters, which it puts at −2.0 against the canonical −4.3 (about 50% off)."}], "members": [{"member": "Ti", "note": "[Ti(OH)₄(H₂O)₂] + C₃H₇NO₂ ⇌ [Ti(C₃H₆NO₂)(OH)₃(H₂O)] + 2 H₂O.", "ωB97M-V": 4.5, "PBE0-D3(BJ)": 5.0, "r²SCAN-D4": 2.9, "CCSD(T)": 5.9}, {"member": "Zr", "note": "[Zr(OH)₄(H₂O)₂] + C₃H₇NO₂ ⇌ [Zr(C₃H₇NO₂)(OH)₄(H₂O)] + H₂O.", "ωB97M-V": 3.8, "PBE0-D3(BJ)": 4.6, "r²SCAN-D4": 3.4, "CCSD(T)": 4.1}, {"member": "Hf", "note": "[Hf(OH)₄(H₂O)₂] + C₃H₇NO₂ ⇌ [Hf(C₃H₆NO₂)(OH)₃(H₂O)] + 2 H₂O.", "ωB97M-V": 1.8, "PBE0-D3(BJ)": 2.1, "r²SCAN-D4": 0.0, "CCSD(T)": 2.2}], "agreement": {"margin": 0.5, "all methods": {"on_each_member's_sign": {"agree": 2, "disagree": 0, "too_close_to_tell": 1}, "on_each_pair's_order": {"agree": 2, "disagree": 0, "too_close_to_tell": 1}}, "PBE0-D3(BJ) against ωB97M-V": {"on_each_member's_sign": {"agree": 3, "disagree": 0}, "on_each_pair's_order": {"agree": 2, "disagree": 0, "too_close_to_tell": 1}, "mean_difference": 0.533, "mean_absolute_difference_as_percent_of_the_mean_size": 15.8, "mean_absolute_difference_in_changes_between_members_as_percent_of_their_mean_size": 18.5}, "r²SCAN-D4 against ωB97M-V": {"on_each_member's_sign": {"agree": 2, "disagree": 0, "too_close_to_tell": 1}, "on_each_pair's_order": {"agree": 2, "disagree": 0, "too_close_to_tell": 1}, "mean_difference": -1.27, "mean_absolute_difference_as_percent_of_the_mean_size": 37.6, "mean_absolute_difference_in_changes_between_members_as_percent_of_their_mean_size": 51.9}, "CCSD(T) against ωB97M-V": {"on_each_member's_sign": {"agree": 3, "disagree": 0}, "on_each_pair's_order": {"agree": 3, "disagree": 0}, "mean_difference": 0.7, "mean_absolute_difference_as_percent_of_the_mean_size": 20.8, "mean_absolute_difference_in_changes_between_members_as_percent_of_their_mean_size": 40.7}}}, {"quantity": "log₁₀ K of exchange, with no outer waters", "methods_and_checks": ["Single points in def2-TZVPD and SMD water, with any CCSD(T) in a local approximation (DLPNO) and near its basis limit, on B3LYP-D4's structures and vibrations of the lowest forms that a learned potential proposed, at 25 °C. Each species' form was chosen by ωB97M-V, allowing for outer waters, and so needn't be its lowest without them, or in another method. We found too few measured constants of this sort to check it. As a rough guide, this is the check of our binding constants. Against 553 binding constants that were measured, or follow from measured constants, ωB97M-V's values with no outer waters were 9.3 powers of ten off on average (185% of their mean size), with a mean error of +9.3.", {"for": ["Ti"], "about": "The local approximation can err more for a metal's oxo ions than for other species. On seven such reactions it was within 0.04 eV of canonical CCSD(T) for four, and off by 1.0, 2.2 and 2.3 powers of ten for the rest, the last being for HMnO₄'s pKa with no outer waters, which it puts at −2.0 against the canonical −4.3 (about 50% off)."}], "members": [{"member": "Ti", "note": "[Ti(OH)₄(H₂O)₂] + C₃H₇NO₂ ⇌ [Ti(C₃H₆NO₂)(OH)₃(H₂O)] + 2 H₂O.", "ωB97M-V": 5.3, "PBE0-D3(BJ)": 5.2, "r²SCAN-D4": 3.8, "LC-ωPBE-D3(BJ)": 6.1, "CCSD(T)": 6.7}, {"member": "Zr", "note": "[Zr(OH)₄(H₂O)₂] + C₃H₇NO₂ ⇌ [Zr(C₃H₇NO₂)(OH)₄(H₂O)] + H₂O.", "ωB97M-V": 3.2, "PBE0-D3(BJ)": 3.4, "r²SCAN-D4": 3.5, "LC-ωPBE-D3(BJ)": 3.3, "CCSD(T)": 3.5}, {"member": "Hf", "note": "[Hf(OH)₄(H₂O)₂] + C₃H₇NO₂ ⇌ [Hf(C₃H₆NO₂)(OH)₃(H₂O)] + 2 H₂O.", "ωB97M-V": 5.5, "PBE0-D3(BJ)": 5.2, "r²SCAN-D4": 3.7, "LC-ωPBE-D3(BJ)": 6.1, "CCSD(T)": 5.9}], "agreement": {"margin": 0.5, "all methods": {"on_each_member's_sign": {"agree": 3, "disagree": 0}, "on_each_pair's_order": {"agree": 0, "disagree": 0, "too_close_to_tell": 3}}, "PBE0-D3(BJ) against ωB97M-V": {"on_each_member's_sign": {"agree": 3, "disagree": 0}, "on_each_pair's_order": {"agree": 2, "disagree": 0, "too_close_to_tell": 1}, "mean_difference": -0.0667, "mean_absolute_difference_as_percent_of_the_mean_size": 4.3, "mean_absolute_difference_in_changes_between_members_as_percent_of_their_mean_size": 21.7}, "r²SCAN-D4 against ωB97M-V": {"on_each_member's_sign": {"agree": 3, "disagree": 0}, "on_each_pair's_order": {"agree": 0, "disagree": 0, "too_close_to_tell": 3}, "mean_difference": -1.0, "mean_absolute_difference_as_percent_of_the_mean_size": 25.7, "mean_absolute_difference_in_changes_between_members_as_percent_of_their_mean_size": 91.3}, "LC-ωPBE-D3(BJ) against ωB97M-V": {"on_each_member's_sign": {"agree": 3, "disagree": 0}, "on_each_pair's_order": {"agree": 2, "disagree": 0, "too_close_to_tell": 1}, "mean_difference": 0.5, "mean_absolute_difference_as_percent_of_the_mean_size": 10.7, "mean_absolute_difference_in_changes_between_members_as_percent_of_their_mean_size": 30.4}, "CCSD(T) against ωB97M-V": {"on_each_member's_sign": {"agree": 3, "disagree": 0}, "on_each_pair's_order": {"agree": 2, "disagree": 0, "too_close_to_tell": 1}, "mean_difference": 0.7, "mean_absolute_difference_as_percent_of_the_mean_size": 15.0, "mean_absolute_difference_in_changes_between_members_as_percent_of_their_mean_size": 47.8}}}, {"quantity": "the product's shortest bond from the centre to that ligand, in Å", "methods_and_checks": ["B3LYP-D4 in C-PCM water, with no outer waters. Each species' form was chosen by ωB97M-V, allowing for outer waters, and so needn't be its lowest without them, or in another method."], "members": [{"member": "Ti", "note": "In [Ti(C₃H₆NO₂)(OH)₃(H₂O)].", "B3LYP-D4": 2.002}, {"member": "Zr", "note": "In [Zr(C₃H₇NO₂)(OH)₄(H₂O)].", "B3LYP-D4": 2.201}, {"member": "Hf", "note": "In [Hf(C₃H₆NO₂)(OH)₃(H₂O)].", "B3LYP-D4": 2.126}]}]}